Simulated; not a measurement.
{"formula": "Ca2PdRuO6", "space_group": "C2/m", "property": "Mössbauer parameters", "of": {"nucleus": "99Ru"}, "method": {"name": "r²SCAN", "program": "dft", "known_error": "In our tests its isomer shifts missed 11 measured ones by 0.06 mm/s on average, of a range of 1.9."}, "notes": ["The parameters are for atoms at rest. Velocities are for the γ ray of 89.4 keV. The coupling is eQVzz, for the excited level's tabulated quadrupole moment Q of +231 mb (Stone, IAEA, INDC(NDS)-0833, 2021).", "The hyperfine field rests on the calculated magnetic order, leaves out its orbital and dipolar parts, which can be as large, and isn't given as a value. In our tests on two oxides, with parallel spins, it was 0.9 and 2.9 times the measured one.", "The isomer shift is against Ru metal, from the density at the nucleus by a straight line that is fitted to the measured shifts of 11 sites. Four of those are complex ions, which we calculated in salts of our own choice. We haven't compared this nucleus's calculated couplings with measured ones.", "The gradients are those of the magnetic state, whose order, uneven filling of the orbitals or slight distortion can give a site a gradient or an asymmetry that the structure's symmetry forbids.", "The gradient at Ru depends on how its open d shell is filled, which spin–orbit coupling, left out here, can change. In our tests on four salts of Fe with nearly degenerate d orbitals, the splittings were mostly 1.6 to 3 times too large.", "Where the asymmetry is near 1, the signs and Vzz's axis say little.", "The remaining notes are on the crystal's structure and ground state.", "Without a U, r²SCAN can turn an insulating oxide or halide with moments into a metal.", "r²SCAN can give a metal moments that are too large, or that the real one lacks, and can choose the wrong order."], "caution": "The crystal's structure or ground state is in some doubt; see the notes after the results.", "structure": {"cell": {"a": 9.406, "b": 5.451, "c": 5.539, "beta": 124.98}, "sites": [["Ca", "4i", 0.2487, 0, 0.7309], ["Pd", "2a", 0, 0, 0], ["Ru", "2d", 0, 0.5, 0.5], ["O", "4i", 0.2573, 0, 0.149], ["O", "8j", 0.0632, 0.2527, 0.3227]], "relaxed_in": "r²SCAN", "starting_structure": "a calculated one from the Alexandria database"}, "values": {"sites": {"Ru": {"isomer_shift_mm_per_s": -0.08, "quadrupole_coupling_mm_per_s": -0.21, "Vzz_1e21_V_per_m2": -2.67, "asymmetry": 0.94, "Vzz_axis": "at 45° to its shortest bond (to O)", "contact_hyperfine_field_T": null}}}, "ground_state": {"method": "r²SCAN", "program": "dft", "energy_above_hull_meV_per_atom": 65, "magnetic_order": "ferrimagnetic"}, "notes_on_the_results": {"notes": ["At Ru the calculation gives a contact hyperfine field of −41.5 T, counted as positive along the crystal's net spin moment.", "By Löwdin's projections, Ru's d orbitals hold 6.08 electrons, and dxy + dx²−y² − (dxz + dyz)/2 − dz² is −0.02, with z along the axis of Vzz. These counts move charge from anions to cations, so they compare only between sites with like neighbours, and to about 0.03 electron. A positive imbalance makes Vzz more positive, but uneven p orbitals, which aren't counted, often outweigh it.", "The remaining notes are on the crystal's structure and ground state.", "The ground state leaves out spin–orbit coupling, which is strong on Ru, and can change or remove the moments, and with them the order and any gap."]}, "run_times": {"this_property": ["r²SCAN single point with electric field gradients, 2 runs (10 atoms, spin-polarised): 46 s (1,536 k-points) and 97 s (15×15×15 k-mesh) on 16 vCPUs (AMD EPYC).", "r²SCAN single point (10 atoms, 864 k-points, spin-polarised): 37 s on 16 vCPUs (AMD EPYC).", "Together these used 48 vCPU-minutes."]}}